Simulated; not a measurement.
{"formula": "LiSrAl3N4", "space_group": "P-1", "property": "relaxed structure and ground state", "method": {"name": "PBEsol", "program": "VASP 6.6.1", "in_general": "The crystal is relaxed with density functional theory in VASP, a plane-wave PAW code, using PBEsol, a GGA functional, with spin. DFT starts from a learned potential's guess (PET-MAD or PET-OMat) where that lies near the starting structure, and from the starting structure too where the guess goes far. A few collinear magnetic orders are tried wherever a moment survives, and the relaxation keeps the starting symmetry unless such an order lowers it. All this is at 0 K, for perfectly ordered crystals, without zero-point energy, spin–orbit coupling, a Hubbard U or long-range dispersion forces. VASP gives the energies, forces and stresses, and our own optimiser moves the atoms and the cell, with the stress corrected for the finite cutoff."}, "structure": {"cell": {"a": 5.832, "b": 7.465, "c": 9.912, "alpha": 83.57, "beta": 76.81, "gamma": 79.57}, "sites": [["Li", "2i", 0.0333, 0.1764, 0.3863], ["Li", "2i", 0.2933, 0.3189, 0.8552], ["Sr", "2i", 0.4771, 0.1157, 0.1288], ["Sr", "2i", 0.4964, 0.3663, 0.3728], ["Al", "2i", 0.0309, 0.9383, 0.1248], ["Al", "2i", 0.0515, 0.4538, 0.6237], ["Al", "2i", 0.062, 0.7032, 0.8674], ["Al", "2i", 0.3197, 0.0571, 0.5998], ["Al", "2i", 0.325, 0.5594, 0.102], ["Al", "2i", 0.3312, 0.7927, 0.3527], ["N", "2i", 0.1177, 0.4147, 0.2213], ["N", "2i", 0.1294, 0.1444, 0.9953], ["N", "2i", 0.1513, 0.6325, 0.4722], ["N", "2i", 0.1583, 0.9081, 0.7385], ["N", "2i", 0.3045, 0.7912, 0.1667], ["N", "2i", 0.3314, 0.2955, 0.6441], ["N", "2i", 0.3385, 0.0254, 0.4101], ["N", "2i", 0.3485, 0.5685, 0.9071]], "relaxed_in": "PBEsol", "starting_structure": "a calculated one from the Materials Project", "before_relaxation": {"space_group": "P-1", "cell": {"a": 5.885, "b": 7.531, "c": 9.998, "alpha": 83.58, "beta": 76.82, "gamma": 79.55}, "sites": [["Li", "2i", 0.0327, 0.1745, 0.3875], ["Li", "2i", 0.2906, 0.3201, 0.8559], ["Sr", "2i", 0.4762, 0.1165, 0.1283], ["Sr", "2i", 0.4975, 0.3653, 0.3737], ["Al", "2i", 0.0309, 0.9382, 0.1246], ["Al", "2i", 0.052, 0.4543, 0.6234], ["Al", "2i", 0.0642, 0.7037, 0.867], ["Al", "2i", 0.3211, 0.0572, 0.6], ["Al", "2i", 0.3244, 0.559, 0.1023], ["Al", "2i", 0.3319, 0.7915, 0.3521], ["N", "2i", 0.1137, 0.4163, 0.2202], ["N", "2i", 0.1263, 0.1449, 0.9961], ["N", "2i", 0.1512, 0.6319, 0.4711], ["N", "2i", 0.1591, 0.9097, 0.7389], ["N", "2i", 0.302, 0.7906, 0.1673], ["N", "2i", 0.3308, 0.2953, 0.644], ["N", "2i", 0.338, 0.0226, 0.4116], ["N", "2i", 0.3492, 0.5691, 0.9077]]}}, "values": {"volume_Å3_per_atom": 11.45, "density_g_per_cm3": 3.73, "formation_energy_eV_per_atom": -1.255, "band_gap_eV": 2.82, "least_direct_gap_eV": 3.08, "magnetic_order": "none"}, "notes_on_the_results": {"notes": ["Relaxed LiSrAl₃N₄: space group P-1, 36 atoms in the primitive cell, 11.45 Å³ per atom, 3.73 g/cm³", "Neighbours: Li1 and Li2 have 4 N at 1.97 to 2.32 Å [LiN₄, with angles of 89 to 122°]. Sr1 and Sr2 have 8 N at 2.63 to 2.97 Å [SrN₈ cube; more N from 3.55 Å]. Al1 and Al4 have 4 N at 1.86 to 1.97 Å and 2 Al at 2.62 to 2.65 Å [AlN₄, with angles of 93 to 120°]. Al2, Al3, Al5 and Al6 have 4 N at 1.87 to 1.96 Å and 1 Al at 2.63 to 2.65 Å [AlN₄, with angles of 93 to 120°]. N1, N3, N6 and N8 have 3 Al at 1.87 to 1.96 Å, 1 Li at 2.08 to 2.32 Å and 2 Sr at 2.66 to 2.89 Å. N2, N4 and N7 have 3 Al at 1.86 to 1.97 Å, 1 Li at 1.97 to 2.06 Å and 2 Sr at 2.63 to 2.86 Å. N5 has 3 Al (1 at 1.87 and 2 at 1.89 Å), 1 Li at 2.31 Å and 2 Sr at 2.74 and 2.97 Å. The shortest Li–Al distance is 2.69 Å, Sr–Al 3.09 Å, Sr–Sr 3.17 Å, Li–Sr 3.20 Å and Li–Li 3.29 Å.", "Formation energy: −1.255 eV per atom, from bcc Li (space group Im-3m), fcc Sr (space group Fm-3m), fcc Al (space group Fm-3m) and N₂ molecules.", "Magnetism: no moments survive from a start with parallel spins.", "Band gap (PBEsol): 2.82 eV, indirect, from a point near k = (0.13, 0.32, 0.5) to the zone-boundary point k = (0.5, 0.5, 0.5). The least direct gap is 3.08 eV, at a point near k = (0.24, 0.41, 0.55). Here k is in the reciprocal axes of the conventional cell."]}, "run_times": {"this_calculation": ["The learned potential PET-MAD, first guess at the structure, which DFT may not use (36 atoms): 16 s on 4 vCPUs (AMD EPYC).", "VASP, PBEsol single point, 2 runs (36 atoms): 2.0 min (18 k-points, spin-polarised, light settings) and 2.5 min (60 k-points) on 32 vCPUs.", "The learned potential PET-OMat, finite-difference Hessian to precondition DFT's relaxation (36 atoms): 20 s on 4 vCPUs (Intel Xeon).", "VASP, PBEsol relaxation (36 atoms, 18 k-points, 3 steps): 4.3 min on 32 vCPUs (Intel Xeon).", "VASP, PBEsol single point with band energies (36 atoms, 30 k-points, bands at 201 k-points): 7.0 min on 32 vCPUs (Intel Xeon).", "Together these used 8.4 vCPU-hours."]}}